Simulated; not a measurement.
{"formula": "Cs2PdCl2F2", "space_group": "Cmmm", "property": "Bader charges", "method": {"name": "r²SCAN+rVV10, with Bader's analysis of the density", "program": "our DFT code", "known_error": "In our tests on over 100 crystals, our DFT code's and VASP's mean charges of an element differed by 0.01 e in the median, and by about 0.3 e at most, in perchlorates, where our DFT code's match a calculation with all the electrons."}, "notes": ["A Bader charge is not an oxidation state: in a salt it's usually smaller, and in an alloy it also counts how the atoms share the space.", "Our own script averages the atoms' charges, and gives any maximum of the density on a bond between two like atoms of a non-metal or metalloid to those atoms.", "The remaining notes are on the crystal's structure and ground state.", "In our tests on compounds of Rh, Ir, Pd, Pt or Au with oxygen or a halogen, the gap in r²SCAN+rVV10 was typically 30 to 50% narrower than HSE06's, which may itself be too wide."], "structure": {"cell": {"a": 8.235, "b": 11.011, "c": 4.189}, "sites": [["Cs", "4e", 0.25, 0.25, 0], ["Pd", "2c", 0.5, 0, 0.5], ["Cl", "4h", 0.2191, 0, 0.5], ["F", "4j", 0, 0.3203, 0.5]], "relaxed_in": "r²SCAN+rVV10", "starting_structure": "a calculated one, made by putting other elements into a structure from the Materials Project or the Crystallography Open Database and relaxing it with the learned potential PET-OMat"}, "values": {"mean_charges_e": {"Cs": 0.89, "Pd": 0.83, "Cl": -0.59, "F": -0.72}, "mean_basin_volumes_Å3": {"Cs": 34.9, "Pd": 21.2, "Cl": 32.1, "F": 15.2}}, "ground_state": {"method": "r²SCAN+rVV10", "program": "our DFT code", "energy_above_hull_meV_per_atom": 2, "magnetic_order": "none"}, "notes_on_the_results": {"notes": ["The basins leave out 2% of the cell, where the density is under 0.001 electrons per bohr³."]}, "run_times": {"this_property": ["Our DFT code, r²SCAN+rVV10 single point with Bader charges (7 atoms, 224 k-points): 34 s on 4 vCPUs (Intel Xeon)."]}}